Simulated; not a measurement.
{"formula": "BeAlSiO4(OH)", "space_group": "P2_1/c", "property": "lattice thermal conductivity", "of": {"temperature_K": 300}, "method": {"name": "the phonons' Boltzmann equation with three-phonon, four-phonon and isotope scattering, and wave-like tunnelling between branches, on forces from r²SCAN", "program": "The DFT code, and phono3py 4.13, with our own scripts for the force constants, the four-phonon rates and the isotopes' scattering", "known_error": "In our test of r²SCAN near 300 K on 44 crystals that are bonded in three dimensions, it lay typically 13% above single crystals' measured values and 50% above polycrystals', and one in ten was off by a factor of 2. None of those was a metal or a magnet, or held hydrogen. Our first tests had four-phonon rates from the quartic constants alone. With this record's method, on r²SCAN's or r²SCAN+rVV10's forces from the DFT code, 68 crystals' conductivities near 300 K lay a median of 12% above their measured values, and missed them by a factor of 1.3 on average. Most of those have no molecular ion."}, "notes": ["The conductivity is a mean over directions, for the perfect lattice as it is at 0 K, whether or not that survives to this temperature.", "The force constants were fitted to the forces in 70 randomly displaced supercells, with Born charges found by perturbation theory with r²SCAN.", "The strongest bonds set the cubic forces' share, which says little of a loosely held atom.", "The carriers' medians are weighted by the heat that each mode carries, and that of the free path needn't be the product of the other two. These medians follow whichever modes still carry the heat, so more scattering can raise them.", "Branches are counted from the lowest at each wavevector.", "The phonons' mesh has 147 wavevectors, and a listed mode's share of the heat is that of all its equivalent wavevectors together. The modes nearest Γ also stand for the longer waves that the mesh misses, so their shares, and those of the lowest frequencies, depend on the mesh.", "Tunnelling between branches is in the conductivity, and is left out of the shares of the heat and of the medians.", "The crystal is taken as perfectly ordered, and any mixing of its elements on one kind of site, as in a solid solution, would usually lower the conductivity, and greatly if their masses differ widely.", "Hydrogen's zero-point motion is large, and its effect on the force constants is left out. In our test, r²SCAN gave LiH 1.5 times its measured conductivity, and NaH 3 times a pressed pellet's.", "An element's sites are numbered in the order in which the structure lists them.", "Wavevectors q are in the reciprocal axes of the conventional cell.", "The remaining notes are on the crystal's structure and ground state.", "The gap in r²SCAN is typically 20 to 30% too narrow, by our tests."], "values": {"conductivity_W_per_m_K": 24, "conductivity_by_axis_W_per_m_K": {"a": 26, "b": 19, "c": 28}, "isotopically_pure_conductivity_W_per_m_K": 24, "conductivity_in_100_nm_grains_W_per_m_K": 12, "conductivity_by_axis_within_one_100_nm_grain_W_per_m_K": {"a": 14, "b": 8.4, "c": 14}, "frequency_below_which_heat_is_carried_in_100_nm_grains_cm-1": {"50%": 144, "90%": 339}, "percent_of_heat_by_the_lowest_three_branches_in_100_nm_grains": 45, "lattice_thermal_diffusivity_mm2_per_s": 9.1, "isochoric_heat_capacity_MJ_per_m3_K": 2.67, "heat_carriers": {"median_free_path_nm": 110, "median_speed_km_per_s": 5.4, "median_lifetime_ps": 18, "percent_of_heat_capacity_that_carries_half_the_heat": 0.76}, "frequency_below_which_heat_is_carried_cm-1": {"50%": 113, "90%": 246}, "percent_of_heat_by_frequency_cm-1": {"0 to 50": 6, "50 to 100": 34, "100 to 150": 32, "150 to 200": 12, "200 to 250": 6, "250 to 300": 3, "300 to 350": 2, "over 350": 5}, "percent_of_heat_by_branch": {"1": 20, "2": 26, "3": 17, "4": 8, "5": 11, "6": 3, "7 to 108": 17}, "modes_that_carry_the_most_heat": [{"branch": 2, "at": "q = (0, 1/3, 0)", "equivalent_wavevectors": 2, "frequency_cm-1": 46, "speed_km_per_s": 5.9, "lifetime_ps": 120, "percent_of_heat": 4.7}, {"branch": 3, "at": "q = (0, 0, 1/7)", "equivalent_wavevectors": 2, "frequency_cm-1": 102, "speed_km_per_s": 9.5, "lifetime_ps": 25, "percent_of_heat": 3.4}, {"branch": 2, "at": "q = (0, 1/3, 1/7)", "equivalent_wavevectors": 4, "frequency_cm-1": 78, "speed_km_per_s": 5.8, "lifetime_ps": 40, "percent_of_heat": 3.4}, {"branch": 1, "at": "q = (0, 0, 1/7)", "equivalent_wavevectors": 2, "frequency_cm-1": 59, "speed_km_per_s": 5.7, "lifetime_ps": 66, "percent_of_heat": 3.3}, {"branch": 5, "at": "q = (0, 1/3, 1/7)", "equivalent_wavevectors": 4, "frequency_cm-1": 121, "speed_km_per_s": 8.1, "lifetime_ps": 19, "percent_of_heat": 3.0}, {"branch": 5, "at": "q = (1/7, 1/3, 0)", "equivalent_wavevectors": 4, "frequency_cm-1": 122, "speed_km_per_s": 8.9, "lifetime_ps": 13, "percent_of_heat": 2.6}, {"branch": 3, "at": "q = (1/7, 0, 0)", "equivalent_wavevectors": 2, "frequency_cm-1": 103, "speed_km_per_s": 9.3, "lifetime_ps": 18, "percent_of_heat": 2.5}, {"branch": 3, "at": "q = (0, 1/3, 0)", "equivalent_wavevectors": 2, "frequency_cm-1": 70, "speed_km_per_s": 7.3, "lifetime_ps": 41, "percent_of_heat": 2.5}], "heat_capacity_weighted_anharmonic_linewidth_percent_of_frequency": 0.76, "cubic_forces_at_classical_thermal_displacements_percent_of_harmonic": 12, "four_phonon_percent_of_heat_carrying_phonons_scattering": 3, "tunnelling_percent_of_conductivity": 2}, "structure": {"cell": {"a": 4.632, "b": 14.328, "c": 4.778, "beta": 100.26}, "sites": [["Be", "4e", 0.043, 0.1989, 0.3262], ["Al", "4e", 0.4574, 0.555, 0.2486], ["H", "4e", 0.512, 0.2043, 0.4783], ["Si", "4e", 0.0362, 0.6004, 0.6771], ["O", "4e", 0.0261, 0.7002, 0.8434], ["O", "4e", 0.1517, 0.6229, 0.3789], ["O", "4e", 0.2631, 0.5324, 0.8815], ["O", "4e", 0.2891, 0.0532, 0.8991], ["O", "4e", 0.3789, 0.168, 0.3418]], "relaxed_in": "r²SCAN", "starting_structure": "a measured one from the Crystallography Open Database"}, "ground_state": {"method": "r²SCAN", "program": "dft", "energy_above_hull_meV_per_atom": 0, "magnetic_order": "none"}, "notes_on_the_results": {"notes": ["The isotopes' scattering is by Tamura's formula, with each atom's density of modes from our own sum over 9,259 wavevectors, in place of phono3py's widths.", "The four-phonon rates are our own sum of the golden rule. Beside the quartic constants, their amplitude has the cubic ones in second order, which cancel much of the quartic term where stiff bonds swing.", "Resonances, which the three-phonon rates already count, are subtracted from the four-phonon ones, and a rate that then falls below zero is set to zero.", "The conductivity along b may not be converged, since the mesh of phonons has no more wavevectors along b than the coarser one that checks it.", "The conductivity would be 4% higher without four-phonon scattering, and unchanged in the relaxation-time approximation.", "Our own correction for the longest sound waves, which phono3py's mesh samples poorly, gives 19% of the conductivity.", "The grains' walls are taken to scatter every phonon. The conductivity in grains includes 0.60 W/(m K) of tunnelling, which was calculated again with the walls' scattering added to the modes' widths. The values by axis within one grain include tunnelling.", "By the fitted force constants, the lowest optical mode at Γ is 92 cm⁻¹, moving the atoms mostly along a, with 55% of its kinetic energy on O (14% on O4 and 13% on O3), 22% on Al and 20% on Si; and the lowest mode of the waves that double the cell, at q = (0, 1/2, 0), is 57 cm⁻¹, moving the atoms mostly along a, with 55% of its kinetic energy on O (12% on O4 and 11% on O2), 19% on Al and 19% on Si. A mode can be low because its atoms are heavy, so these shares needn't show which atom is held most loosely.", "A separate calculation of its harmonic spectrum, by frozen waves, found no imaginary mode at its own wavevectors."]}, "run_times": {"this_property": ["Drawing of randomly displaced supercells: 4 s on 4 vCPUs (AMD EPYC).", "r²SCAN single point, 74 runs: from 5 s (144 atoms, 3 k-points) to 29 s (180 atoms, 2×2×2 k-mesh) on 16 vCPUs (AMD EPYC), summing to 15 min.", "r²SCAN DFPT permittivity and Born charges with their ground state (36 atoms, 30 k-points, further k-points of its own for the field's response): 20 s on 16 vCPUs (AMD EPYC).", "phono3py and our own script, phonon Boltzmann transport with three-phonon scattering and randomly sampled four-phonon processes, after a fit of force constants to given forces (36 atoms, 147 three-phonon q-points): 49 min on 16 vCPUs (AMD EPYC).", "Together these used 17 vCPU-hours."]}}